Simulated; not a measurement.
{"formula": "BiMgZnO4", "space_group": "Imma", "property": "lattice thermal conductivity", "of": {"temperature_K": 300}, "method": {"name": "harmonic phonons by finite displacements in r²SCAN", "program": "Our DFT code for the forces and phonopy 4.13 for the interpolation, with our own scripts for the force constants and sums", "known_error": "In our tests of r²SCAN, 11 of 136 crystals with a measured structure had an imaginary mode, and in 7 crystals whose lowest mode was at 20i to 73i cm⁻¹, VASP's lay within 9 cm⁻¹ of it."}, "notes": ["The electrons are smeared by 0.15 eV, which weakens any anomaly that comes from the Fermi surface.", "The k-points can move a metal's low modes far: in our tests a denser mesh raised one by half in one metal, and made a large imaginary one real in another.", "The spectrum is that of this magnetic state, and weak moments that the real metal lacks could hide an instability.", "Wavevectors q are in the reciprocal axes of the conventional cell.", "The vibrations are calculated without spin–orbit coupling, which can shift them with such heavy atoms.", "The remaining notes are on the crystal's structure and ground state.", "The gap of an oxide of Zn, Cd, In or tetravalent Sn in r²SCAN is often half the real one.", "r²SCAN can choose the wrong magnetic order, or give one to a crystal that really has none."], "caution": "Some of these results are doubtful; see the notes after them.", "structure": {"cell": {"a": 6.204, "b": 6.528, "c": 8.766}, "sites": [["Bi", "4a", 0, 0, 0], ["Mg", "4c", 0.25, 0.25, 0.25], ["Zn", "4e", 0, 0.25, 0.6345], ["O", "8h", 0, 0.0213, 0.2503], ["O", "8i", 0.2487, 0.25, 0.0103]], "relaxed_in": "r²SCAN", "starting_structure": "a calculated one from the Alexandria database"}, "values": {"conductivity_W_per_m_K": null}, "ground_state": {"method": "r²SCAN", "program": "our DFT code", "energy_above_hull_meV_per_atom": 128, "magnetic_order": "antiferromagnetic"}, "notes_on_the_results": {"notes": ["No conductivity was calculated, since the Boltzmann equation needs every phonon to be real.", "The imaginary modes weren't calculated again with more k-points, although too few can make one where the bands are steep.", "There are imaginary modes at 1 of the 5 wavevectors that were calculated. The lowest calculated mode is 265i cm⁻¹ at the zone-boundary point q = (0, 0, 1). It has 99% of its kinetic energy on O. O moves furthest. So in r²SCAN the crystal would distort at 0 K, but that functional can invent such a mode in a magnetic metal. In our test it gave a stable ferromagnet (hcp Co) a mode of about 250i cm⁻¹ in two codes, where PBEsol has a real one at 266 cm⁻¹.", "The remaining notes are on the crystal's structure and ground state.", "By the formula's charges, its Bi has a partly filled s shell, so in the real crystal those ions may split into two valences, and have no moments. In our tests the lowest forms of BaBiO₃, SrBiO₃ and BiO₂ had two Bi sites and no moments."]}, "run_times": {"this_property": ["Our DFT code, r²SCAN single point, 66 runs (spin-polarised): from 10 s (28 atoms, 108 k-points) to 3.7 min (56 atoms, 54 k-points) on 16 vCPUs, summing to 95 min.", "phonopy, phonon spectrum and thermal properties from given force constants (14 atoms): 4 s on 4 vCPUs (AMD EPYC).", "phonopy, phonon density of states from given force constants (14 atoms): 1 s on 4 vCPUs (AMD EPYC).", "Together these used 25 vCPU-hours."]}}